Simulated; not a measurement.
{"formula": "Nb4W5Mo", "space_group": "P4/mmm", "property": "electric field gradients and quadrupole couplings", "method": {"name": "r²SCAN", "program": "dft", "known_error": "In our tests on 74 crystals, 83 quadrupole couplings of various elements lay typically 10% from the measured ones, and within 25% four times in five, though small ones can be far off."}, "notes": ["Spin–orbit coupling is left out, which can move the gradients at and beside W. In our tests it moved some heavy elements' by next to nothing, and Bi's in Bi₂Se₃ by over half."], "caution": "Some of these results are doubtful; see the notes after them.", "structure": {"cell": {"a": 3.211, "c": 16.1}, "sites": [["Nb", "2g", 0, 0, 0.1008], ["Nb", "2g", 0, 0, 0.3017], ["W", "1c", 0.5, 0.5, 0], ["W", "2h", 0.5, 0.5, 0.202], ["W", "2h", 0.5, 0.5, 0.4037], ["Mo", "1b", 0, 0, 0.5]], "relaxed_in": "r²SCAN", "starting_structure": "a calculated one from the Alexandria database"}, "values": {"sites": null}, "ground_state": {"method": "r²SCAN", "program": "dft", "energy_above_hull_meV_per_atom": 31, "magnetic_order": "none"}, "notes_on_the_results": {"notes": ["The gradients are for atoms at rest. Vzz is the tensor's principal value of largest size, in 10²¹ V/m², and η its asymmetry. C_Q is the size of eQVzz/h, for ⁹³Nb, which has spin 9/2 and Q = −320 mb (Stone, IAEA, INDC(NDS)-0833, 2021). A site's number counts its element's sites in the structure's order. None is given as a value, since a gradient at Nb didn't settle.", "The gradient at Nb1 didn't settle, since its Vzz of about −0.14 changes by 0.13 on a coarser mesh of k-points.", "At Nb2, Vzz = +0.98 along c and η = 0, so ⁹³Nb has C_Q = 7.62 MHz and its highest NQR line at 1.27 MHz. A coarser mesh of k-points changes it by 9%.", "By Löwdin's projections, Nb2's d orbitals hold 4.37 electrons, and dxy + dx²−y² − (dxz + dyz)/2 − dz² is +0.01, with z along the axis of Vzz. These counts move charge from anions to cations, so they compare only between sites with like neighbours, and to about 0.03 electron. A positive imbalance makes Vzz more positive, but uneven p orbitals, which aren't counted, often outweigh it.", "Vzz at other sites: W1 +0.89, W2 +1.96, W3 −1.66, Mo −2.53.", "At another element's site that isn't called unsure, a coarser mesh of k-points may change the gradient by up to a quarter, or by 0.04 × 10²¹ V/m² where it is small."]}, "run_times": {"this_property": ["r²SCAN single point with electric field gradients, 2 runs (10 atoms): 8 s (1,176 k-points) and 14 s (2,400 k-points) on 16 vCPUs (AMD EPYC).", "r²SCAN single point (10 atoms, 512 k-points): 26 s on 4 vCPUs (AMD EPYC).", "Together these used 7.6 vCPU-minutes."]}}